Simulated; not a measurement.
{"formula": "Li3Pa2TiSe6", "space_group": "C2/m", "property": "magnetic ground state among collinear orders", "method": {"name": "r²SCAN", "program": "dft", "known_error": "On compounds of Ce, Yb and the actinides in our tests, it told rightly whether a magnet has a net moment or is an antiferromagnet in 29 of 41, and gave moments to 30 of 43 that have no magnetic order. Its competing phases and elements may have used any of our builds. Put on one zero, their energies agreed within 0.13 meV per atom in nine of ten, but about one magnetic run in fifty ended in another state."}, "notes": ["The moments are spins alone, and a site's is that within a sphere whose radius is about 0.4 of its atom's shortest bond.", "The values with spin–orbit coupling rest on a further run, with no atom moved and the spins started along c. All the others leave it out.", "Few compounds of Pa have been made, so a missing competing phase is likelier than usual.", "A partly filled 5f shell has several states in r²SCAN, and a calculation can end in one that is up to 0.1 eV per atom above the lowest, with another gap and another ranking of the magnetic orders.", "The moments on protactinium are the spins alone, without the orbital moment, which opposes the spin and is usually as large or larger. The real moments on protactinium, and their order, may be quite different, or they may vanish.", "r²SCAN puts the filled 5f levels of protactinium too high and the empty ones too low, which can close a gap.", "Without a U, r²SCAN can turn an insulating sulfide or selenide with moments into a metal, as r²SCAN did GaV₄S₈ in our tests, though most such metals had no gap in HSE06 either.", "r²SCAN can give a metal moments that are too large, or that the real one lacks, and can choose the wrong order."], "caution": "Some of these results are doubtful; see the notes after them.", "values": {"magnetic_order": "antiferromagnetic", "kind_of_order_is_decided_in_this_method": true, "net_moment_μB_per_formula_unit": 0.0, "site_moments_μB": {"Pa": [1.14, -1.14], "Ti": [1.34, -1.34]}, "with_spin_orbit": {"sizes_of_spin_moments_μB": {"Pa": 1.05, "Ti": 1.35}}, "without_it_on_the_same_k_points": {"sizes_of_spin_moments_μB": {"Pa": 1.14, "Ti": 1.34}}, "list_of_orders": [{"order": "the ground state's order (spins opposed in none of the Pa–Ti pairs at 3.83 Å, none of the Pa–Pa pairs at 4.14 Å, none at 6.91 Å and all at 6.95 Å)", "energy_meV_per_magnetic_atom": -6.2}, {"order": "spins opposed in none of the Pa–Ti pairs at 3.83 Å, none of the Pa–Pa pairs at 4.14 Å, none at 6.91 Å and half at 6.95 Å", "energy_meV_per_magnetic_atom": -3.2}, {"order": "parallel spins", "energy_meV_per_magnetic_atom": 0}, {"order": "Pa opposed to Ti (spins opposed in all of the Pa–Ti pairs at 3.83 Å, none of the Pa–Pa pairs at 4.14 Å, none at 6.91 Å and none at 6.95 Å)", "energy_meV_per_magnetic_atom": 47}]}, "structure": {"cell": {"a": 17.445, "b": 3.916, "c": 8.094, "beta": 105.22}, "sites": [["Li", "2a", 0, 0, 0], ["Li", "4i", 0.3357, 0, 0.6694], ["Pa", "4i", 0.3381, 0, 0.181], ["Ti", "2c", 0, 0, 0.5], ["Se", "4i", 0.1641, 0, 0.086], ["Se", "4i", 0.1625, 0, 0.5627], ["Se", "4i", 0.4951, 0, 0.7324]], "relaxed_in": "r²SCAN", "starting_structure": "a calculated one from the Alexandria database"}, "ground_state": {"method": "r²SCAN", "program": "dft", "energy_above_hull_meV_per_atom": 18}, "notes_on_the_results": {"notes": ["By their coarse meshes of k-points, the list's energies can be several meV off.", "Spins are parallel out to 6.91 Å, and opposed in all of the Pa–Pa pairs at 6.95 Å and in all at 7.01 Å.", "This is the lowest state found from 15 collinear starts. The list's distances and energies, per Pa or Ti atom, are from rougher runs with fewer k-points, on the structure relaxed from parallel spins. With the full k-points, and relaxed only where that promised a gain, this state lies 6.2 meV per Pa or Ti atom below parallel spins. Relaxing this order promised next to no gain, so its structure is the one to which the parallel start relaxed. The list leaves out further states, from +34 up."]}}